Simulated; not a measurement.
{"series": "On ScF₃(100) at its sixfold site, MCl₄ hands one Cl to one Sc atom, and leaves with one of the surface's halogen atoms", "what_changes": "the central atom M", "about": "These values are gathered from the members' own records, and the series may have further members that aren't given here. A pair of members is compared in the methods that have both. The methods disagree on it if two put it in opposite orders, each by more than any stated margin, and it's otherwise too close to tell if one is within that margin. Signs are counted likewise. A percentage is null where the mean size is within the margin. Agreement between methods doesn't show that they're right.", "quantities": [{"quantity": "the barrier from the lowest earlier minimum on the surface to the saddle, in eV", "methods_and_checks": ["A model of a step in thermal atomic layer etching. Materials and reagents are varied systematically, so this pair needn't be a known or workable etch. A star marks what is bound to the surface. Each gas is the one written molecule, though some would condense or form dimers, as those of Al and Ga do strongly. Plane-wave PAW DFT on slabs in the DFT code, with no zero-point terms. A learned potential proposed the structures, r²SCAN+rVV10 converged them, and any other method is a single point on those. This sort missed our check against the temperatures at which chlorosilanes begin to exchange Cl for F on fluoride powders, which tests only an order. Over 14 cases, the path's highest point over the free reagent in r²SCAN+rVV10 put 16 of 22 like pairs (73%) in the measured order, where the mark was 75% and chance gives 50%. No other reagent or sort of surface was tested. Si(CH₃)₄, which doesn't react, lay above SiCl₄ on 5 of the 5 fluorides that have both values, where the mark was 5 of 6. No single step's measured barrier was found. RPBE has no dispersion term, so can put a state that dispersion binds, as it does a large adsorbed molecule, far too high. The methods' agreement is therefore also counted without it. A search with twice the effort and another seed led DFT to a highest saddle or a product over 0.1 eV lower in 8 of 28 repeated cases (by up to 1.19 eV), and to another sort of outcome in 3. On bare oxides alone, it found a lower one in 4 of 7. "], "members": [{"member": "Si", "note": "F* + SiCl₄ → Cl* + SiFCl₃. Si goes to a terminal F of the same Sc atom.", "r²SCAN+rVV10": 0.3, "HSE06-D3(BJ)": 0.46, "rev-vdW-DF2": 0.45, "RPBE": 0.92, "ωB97M-V": 0.27}, {"member": "Ti", "note": "F* + TiCl₄ → Cl* + TiFCl₃. Ti goes to a terminal F of the same Sc atom. The Ti–F bond is already made at the path's start, and its forming may have a barrier. In r²SCAN+rVV10 this path's own products lie 0.8 eV above the saddle. No path was converged up to one of its minima, so a higher saddle may lie there. Its own record lists a doubt.", "r²SCAN+rVV10": 0.79, "HSE06-D3(BJ)": 0.74, "rev-vdW-DF2": 0.63, "RPBE": 0.35, "ωB97M-V": 0.79}], "agreement": {"margin": 0.03, "all methods but RPBE": {"on_each_member's_sign": {"agree": 2, "disagree": 0}, "on_each_pair's_order": {"agree": 1, "disagree": 0}}, "all methods": {"on_each_member's_sign": {"agree": 2, "disagree": 0}, "on_each_pair's_order": {"agree": 0, "disagree": 1}}, "HSE06-D3(BJ) against r²SCAN+rVV10": {"on_each_member's_sign": {"agree": 2, "disagree": 0}, "on_each_pair's_order": {"agree": 1, "disagree": 0}, "mean_difference": 0.055, "mean_absolute_difference_as_percent_of_the_mean_size": 19.3, "mean_absolute_difference_in_changes_between_members_as_percent_of_their_mean_size": 42.9}, "rev-vdW-DF2 against r²SCAN+rVV10": {"on_each_member's_sign": {"agree": 2, "disagree": 0}, "on_each_pair's_order": {"agree": 1, "disagree": 0}, "mean_difference": -0.005, "mean_absolute_difference_as_percent_of_the_mean_size": 28.4, "mean_absolute_difference_in_changes_between_members_as_percent_of_their_mean_size": 63.3}, "ωB97M-V against r²SCAN+rVV10": {"on_each_member's_sign": {"agree": 2, "disagree": 0}, "on_each_pair's_order": {"agree": 1, "disagree": 0}, "mean_difference": -0.015, "mean_absolute_difference_as_percent_of_the_mean_size": 2.8, "mean_absolute_difference_in_changes_between_members_as_percent_of_their_mean_size": 6.1}, "RPBE against r²SCAN+rVV10": {"on_each_member's_sign": {"agree": 2, "disagree": 0}, "on_each_pair's_order": {"agree": 0, "disagree": 1}, "mean_difference": 0.09, "mean_absolute_difference_as_percent_of_the_mean_size": 97.2, "mean_absolute_difference_in_changes_between_members_as_percent_of_their_mean_size": 216.3}}}, {"quantity": "the largest rise on the whole way from the reactants to the products, any desorption included, in eV", "methods_and_checks": ["A model of a step in thermal atomic layer etching. Materials and reagents are varied systematically, so this pair needn't be a known or workable etch. A star marks what is bound to the surface. Each gas is the one written molecule, though some would condense or form dimers, as those of Al and Ga do strongly. Plane-wave PAW DFT on slabs in the DFT code, with no zero-point terms. A learned potential proposed the structures, r²SCAN+rVV10 converged them, and any other method is a single point on those. This sort missed our check against the temperatures at which chlorosilanes begin to exchange Cl for F on fluoride powders, which tests only an order. Over 14 cases, the path's highest point over the free reagent in r²SCAN+rVV10 put 16 of 22 like pairs (73%) in the measured order, where the mark was 75% and chance gives 50%. No other reagent or sort of surface was tested. Si(CH₃)₄, which doesn't react, lay above SiCl₄ on 5 of the 5 fluorides that have both values, where the mark was 5 of 6. No single step's measured barrier was found. RPBE has no dispersion term, so can put a state that dispersion binds, as it does a large adsorbed molecule, far too high. The methods' agreement is therefore also counted without it. A search with twice the effort and another seed led DFT to a highest saddle or a product over 0.1 eV lower in 8 of 28 repeated cases (by up to 1.19 eV), and to another sort of outcome in 3. On bare oxides alone, it found a lower one in 4 of 7. "], "members": [{"member": "Si", "note": "F* + SiCl₄ → Cl* + SiFCl₃. Si goes to a terminal F of the same Sc atom. In r²SCAN+rVV10 it is the leaving molecule's desorption (with any later settling of the surface), after the exchange, from the most strongly bound state that a separate search found, into which no path was calculated. Along the path alone it's 0.66 eV.", "r²SCAN+rVV10": 0.82, "HSE06-D3(BJ)": 0.84, "rev-vdW-DF2": 0.66, "RPBE": 1.17, "ωB97M-V": 0.82}, {"member": "Ti", "note": "F* + TiCl₄ → Cl* + TiFCl₃. Ti goes to a terminal F of the same Sc atom. The Ti–F bond is already made at the path's start, and its forming may have a barrier. In r²SCAN+rVV10 this path's own products lie 0.8 eV above the saddle. No path was converged up to one of its minima, so a higher saddle may lie there. In r²SCAN+rVV10 it is the leaving molecule's desorption (with any later settling of the surface), after the exchange, from the most strongly bound state that a separate search found, into which no path was calculated. Along the path alone it's 1.56 eV. Its own record lists a doubt.", "r²SCAN+rVV10": 1.82, "HSE06-D3(BJ)": 1.64, "rev-vdW-DF2": 1.3, "RPBE": 0.4, "ωB97M-V": 1.85}], "agreement": {"margin": 0.03, "all methods but RPBE": {"on_each_member's_sign": {"agree": 2, "disagree": 0}, "on_each_pair's_order": {"agree": 1, "disagree": 0}}, "all methods": {"on_each_member's_sign": {"agree": 2, "disagree": 0}, "on_each_pair's_order": {"agree": 0, "disagree": 1}}, "HSE06-D3(BJ) against r²SCAN+rVV10": {"on_each_member's_sign": {"agree": 2, "disagree": 0}, "on_each_pair's_order": {"agree": 1, "disagree": 0}, "mean_difference": -0.08, "mean_absolute_difference_as_percent_of_the_mean_size": 7.6, "mean_absolute_difference_in_changes_between_members_as_percent_of_their_mean_size": 20.0}, "rev-vdW-DF2 against r²SCAN+rVV10": {"on_each_member's_sign": {"agree": 2, "disagree": 0}, "on_each_pair's_order": {"agree": 1, "disagree": 0}, "mean_difference": -0.34, "mean_absolute_difference_as_percent_of_the_mean_size": 25.8, "mean_absolute_difference_in_changes_between_members_as_percent_of_their_mean_size": 36.0}, "ωB97M-V against r²SCAN+rVV10": {"on_each_member's_sign": {"agree": 2, "disagree": 0}, "on_each_pair's_order": {"agree": 1, "disagree": 0}, "mean_difference": 0.015, "mean_absolute_difference_as_percent_of_the_mean_size": 1.1, "mean_absolute_difference_in_changes_between_members_as_percent_of_their_mean_size": 3.0}, "RPBE against r²SCAN+rVV10": {"on_each_member's_sign": {"agree": 2, "disagree": 0}, "on_each_pair's_order": {"agree": 0, "disagree": 1}, "mean_difference": -0.535, "mean_absolute_difference_as_percent_of_the_mean_size": 67.0, "mean_absolute_difference_in_changes_between_members_as_percent_of_their_mean_size": 177.0}}}, {"quantity": "the saddle's energy from the gas, in eV", "methods_and_checks": ["A model of a step in thermal atomic layer etching. Materials and reagents are varied systematically, so this pair needn't be a known or workable etch. A star marks what is bound to the surface. Each gas is the one written molecule, though some would condense or form dimers, as those of Al and Ga do strongly. Plane-wave PAW DFT on slabs in the DFT code, with no zero-point terms. A learned potential proposed the structures, r²SCAN+rVV10 converged them, and any other method is a single point on those. This sort missed our check against the temperatures at which chlorosilanes begin to exchange Cl for F on fluoride powders, which tests only an order. Over 14 cases, the path's highest point over the free reagent in r²SCAN+rVV10 put 16 of 22 like pairs (73%) in the measured order, where the mark was 75% and chance gives 50%. No other reagent or sort of surface was tested. Si(CH₃)₄, which doesn't react, lay above SiCl₄ on 5 of the 5 fluorides that have both values, where the mark was 5 of 6. No single step's measured barrier was found. RPBE has no dispersion term, so can put a state that dispersion binds, as it does a large adsorbed molecule, far too high. The methods' agreement is therefore also counted without it. A search with twice the effort and another seed led DFT to a highest saddle or a product over 0.1 eV lower in 8 of 28 repeated cases (by up to 1.19 eV), and to another sort of outcome in 3. On bare oxides alone, it found a lower one in 4 of 7. "], "members": [{"member": "Si", "note": "F* + SiCl₄ → Cl* + SiFCl₃. Si goes to a terminal F of the same Sc atom.", "r²SCAN+rVV10": -0.37, "HSE06-D3(BJ)": -0.23, "rev-vdW-DF2": -0.06, "RPBE": 1.17, "ωB97M-V": -0.4}, {"member": "Ti", "note": "F* + TiCl₄ → Cl* + TiFCl₃. Ti goes to a terminal F of the same Sc atom. The Ti–F bond is already made at the path's start, and its forming may have a barrier. In r²SCAN+rVV10 this path's own products lie 0.8 eV above the saddle. No path was converged up to one of its minima, so a higher saddle may lie there. Its own record lists a doubt.", "r²SCAN+rVV10": -0.94, "HSE06-D3(BJ)": -0.87, "rev-vdW-DF2": -0.6, "RPBE": 0.4, "ωB97M-V": -0.99}], "agreement": {"margin": 0.03, "all methods but RPBE": {"on_each_member's_sign": {"agree": 2, "disagree": 0}, "on_each_pair's_order": {"agree": 1, "disagree": 0}}, "all methods": {"on_each_member's_sign": {"agree": 0, "disagree": 2}, "on_each_pair's_order": {"agree": 1, "disagree": 0}}, "HSE06-D3(BJ) against r²SCAN+rVV10": {"on_each_member's_sign": {"agree": 2, "disagree": 0}, "on_each_pair's_order": {"agree": 1, "disagree": 0}, "mean_difference": 0.105, "mean_absolute_difference_as_percent_of_the_mean_size": 16.0, "mean_absolute_difference_in_changes_between_members_as_percent_of_their_mean_size": 12.3}, "rev-vdW-DF2 against r²SCAN+rVV10": {"on_each_member's_sign": {"agree": 2, "disagree": 0}, "on_each_pair's_order": {"agree": 1, "disagree": 0}, "mean_difference": 0.325, "mean_absolute_difference_as_percent_of_the_mean_size": 49.6, "mean_absolute_difference_in_changes_between_members_as_percent_of_their_mean_size": 5.3}, "ωB97M-V against r²SCAN+rVV10": {"on_each_member's_sign": {"agree": 2, "disagree": 0}, "on_each_pair's_order": {"agree": 1, "disagree": 0}, "mean_difference": -0.04, "mean_absolute_difference_as_percent_of_the_mean_size": 6.1, "mean_absolute_difference_in_changes_between_members_as_percent_of_their_mean_size": 3.5}, "RPBE against r²SCAN+rVV10": {"on_each_member's_sign": {"agree": 0, "disagree": 2}, "on_each_pair's_order": {"agree": 1, "disagree": 0}, "mean_difference": 1.44, "mean_absolute_difference_as_percent_of_the_mean_size": 219.8, "mean_absolute_difference_in_changes_between_members_as_percent_of_their_mean_size": 35.1}}}, {"quantity": "the adsorption energy, in eV", "methods_and_checks": ["A model of a step in thermal atomic layer etching. Materials and reagents are varied systematically, so this pair needn't be a known or workable etch. A star marks what is bound to the surface. Each gas is the one written molecule, though some would condense or form dimers, as those of Al and Ga do strongly. Plane-wave PAW DFT on slabs in the DFT code, with no zero-point terms. A learned potential proposed the structures, r²SCAN+rVV10 converged them, and any other method is a single point on those. This sort missed our check against the temperatures at which chlorosilanes begin to exchange Cl for F on fluoride powders, which tests only an order. Over 14 cases, the path's highest point over the free reagent in r²SCAN+rVV10 put 16 of 22 like pairs (73%) in the measured order, where the mark was 75% and chance gives 50%. No other reagent or sort of surface was tested. Si(CH₃)₄, which doesn't react, lay above SiCl₄ on 5 of the 5 fluorides that have both values, where the mark was 5 of 6. No single step's measured barrier was found. RPBE has no dispersion term, so can put a state that dispersion binds, as it does a large adsorbed molecule, far too high. The methods' agreement is therefore also counted without it. A search with twice the effort and another seed led DFT to a highest saddle or a product over 0.1 eV lower in 8 of 28 repeated cases (by up to 1.19 eV), and to another sort of outcome in 3. On bare oxides alone, it found a lower one in 4 of 7. "], "members": [{"member": "Si", "note": "F* + SiCl₄ → Cl* + SiFCl₃.", "r²SCAN+rVV10": -0.67, "HSE06-D3(BJ)": -0.68, "rev-vdW-DF2": -0.51, "RPBE": 0.25, "ωB97M-V": -0.67}, {"member": "Ti", "note": "F* + TiCl₄ → Cl* + TiFCl₃. The gas is bound as an adduct, by its Ti to the surface's F. Its own record lists a doubt.", "r²SCAN+rVV10": -1.74, "HSE06-D3(BJ)": -1.6, "rev-vdW-DF2": -1.23, "RPBE": 0.05, "ωB97M-V": -1.78}], "agreement": {"margin": 0.03, "all methods but RPBE": {"on_each_member's_sign": {"agree": 2, "disagree": 0}, "on_each_pair's_order": {"agree": 1, "disagree": 0}}, "all methods": {"on_each_member's_sign": {"agree": 0, "disagree": 2}, "on_each_pair's_order": {"agree": 1, "disagree": 0}}, "HSE06-D3(BJ) against r²SCAN+rVV10": {"on_each_member's_sign": {"agree": 2, "disagree": 0}, "on_each_pair's_order": {"agree": 1, "disagree": 0}, "mean_difference": 0.065, "mean_absolute_difference_as_percent_of_the_mean_size": 6.2, "mean_absolute_difference_in_changes_between_members_as_percent_of_their_mean_size": 14.0}, "rev-vdW-DF2 against r²SCAN+rVV10": {"on_each_member's_sign": {"agree": 2, "disagree": 0}, "on_each_pair's_order": {"agree": 1, "disagree": 0}, "mean_difference": 0.335, "mean_absolute_difference_as_percent_of_the_mean_size": 27.8, "mean_absolute_difference_in_changes_between_members_as_percent_of_their_mean_size": 32.7}, "ωB97M-V against r²SCAN+rVV10": {"on_each_member's_sign": {"agree": 2, "disagree": 0}, "on_each_pair's_order": {"agree": 1, "disagree": 0}, "mean_difference": -0.02, "mean_absolute_difference_as_percent_of_the_mean_size": 1.7, "mean_absolute_difference_in_changes_between_members_as_percent_of_their_mean_size": 3.7}, "RPBE against r²SCAN+rVV10": {"on_each_member's_sign": {"agree": 0, "disagree": 2}, "on_each_pair's_order": {"agree": 1, "disagree": 0}, "mean_difference": 1.35, "mean_absolute_difference_as_percent_of_the_mean_size": 112.4, "mean_absolute_difference_in_changes_between_members_as_percent_of_their_mean_size": 81.3}}}, {"quantity": "the reaction energy, in eV", "methods_and_checks": ["A model of a step in thermal atomic layer etching. Materials and reagents are varied systematically, so this pair needn't be a known or workable etch. A star marks what is bound to the surface. Each gas is the one written molecule, though some would condense or form dimers, as those of Al and Ga do strongly. Plane-wave PAW DFT on slabs in the DFT code, with no zero-point terms. A learned potential proposed the structures, r²SCAN+rVV10 converged them, and any other method is a single point on those. This sort missed our check against the temperatures at which chlorosilanes begin to exchange Cl for F on fluoride powders, which tests only an order. Over 14 cases, the path's highest point over the free reagent in r²SCAN+rVV10 put 16 of 22 like pairs (73%) in the measured order, where the mark was 75% and chance gives 50%. No other reagent or sort of surface was tested. Si(CH₃)₄, which doesn't react, lay above SiCl₄ on 5 of the 5 fluorides that have both values, where the mark was 5 of 6. No single step's measured barrier was found. RPBE has no dispersion term, so can put a state that dispersion binds, as it does a large adsorbed molecule, far too high. The methods' agreement is therefore also counted without it. A search with twice the effort and another seed led DFT to a highest saddle or a product over 0.1 eV lower in 8 of 28 repeated cases (by up to 1.19 eV), and to another sort of outcome in 3. On bare oxides alone, it found a lower one in 4 of 7. "], "members": [{"member": "Si", "note": "F* + SiCl₄ → Cl* + SiFCl₃.", "r²SCAN+rVV10": -0.5, "HSE06-D3(BJ)": -0.39, "rev-vdW-DF2": -0.35, "RPBE": -0.14, "ωB97M-V": -0.54}, {"member": "Ti", "note": "F* + TiCl₄ → Cl* + TiFCl₃. Its own record lists a doubt.", "r²SCAN+rVV10": -0.17, "HSE06-D3(BJ)": -0.1, "rev-vdW-DF2": -0.07, "RPBE": 0.08, "ωB97M-V": -0.25}], "agreement": {"margin": 0.03, "all methods but RPBE": {"on_each_member's_sign": {"agree": 2, "disagree": 0}, "on_each_pair's_order": {"agree": 1, "disagree": 0}}, "all methods": {"on_each_member's_sign": {"agree": 1, "disagree": 1}, "on_each_pair's_order": {"agree": 1, "disagree": 0}}, "HSE06-D3(BJ) against r²SCAN+rVV10": {"on_each_member's_sign": {"agree": 2, "disagree": 0}, "on_each_pair's_order": {"agree": 1, "disagree": 0}, "mean_difference": 0.09, "mean_absolute_difference_as_percent_of_the_mean_size": 26.9, "mean_absolute_difference_in_changes_between_members_as_percent_of_their_mean_size": 12.1}, "rev-vdW-DF2 against r²SCAN+rVV10": {"on_each_member's_sign": {"agree": 2, "disagree": 0}, "on_each_pair's_order": {"agree": 1, "disagree": 0}, "mean_difference": 0.125, "mean_absolute_difference_as_percent_of_the_mean_size": 37.3, "mean_absolute_difference_in_changes_between_members_as_percent_of_their_mean_size": 15.2}, "ωB97M-V against r²SCAN+rVV10": {"on_each_member's_sign": {"agree": 2, "disagree": 0}, "on_each_pair's_order": {"agree": 1, "disagree": 0}, "mean_difference": -0.06, "mean_absolute_difference_as_percent_of_the_mean_size": 17.9, "mean_absolute_difference_in_changes_between_members_as_percent_of_their_mean_size": 12.1}, "RPBE against r²SCAN+rVV10": {"on_each_member's_sign": {"agree": 1, "disagree": 1}, "on_each_pair's_order": {"agree": 1, "disagree": 0}, "mean_difference": 0.305, "mean_absolute_difference_as_percent_of_the_mean_size": 91.0, "mean_absolute_difference_in_changes_between_members_as_percent_of_their_mean_size": 33.3}}}]}